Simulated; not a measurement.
{"formula": "La2FeNiGe4", "space_group": "Amm2", "property": "magnetic moments under pressure", "method": {"name": "r²SCAN, from cells of slightly less and more volume with the shape and atoms relaxed, at 0 K", "program": "dft", "known_error": "In our tests of r²SCAN on three strongly magnetic metals, the net moment's fall with pressure was within 12% of the measured one in two of them, but three times too small in YFe₂, and in 29 crystals whose d ln m/d ln V was 1 or more, another meta-GGA found no magnetic order in half, and typically differed by a factor of two in the rest."}, "notes": ["The remaining notes are on the crystal's structure and ground state.", "r²SCAN puts the magnetic metals Cr, Fe and Co too low in energy beside many of their compounds, so one that has been made can seem unstable, most of all where that element is among its competing phases.", "r²SCAN can give a metal moments that are too large, or that the real one lacks, and can choose the wrong order."], "caution": "Some of these results are doubtful; see the notes after them.", "structure": {"cell": {"a": 4.264, "b": 4.407, "c": 16.881}, "sites": [["La", "2a", 0, 0, 0], ["La", "2b", 0.5, 0, 0.2143], ["Fe", "2a", 0, 0, 0.7911], ["Ni", "2b", 0.5, 0, 0.4234], ["Ge", "2a", 0, 0, 0.3585], ["Ge", "2a", 0, 0, 0.6498], ["Ge", "2b", 0.5, 0, 0.5622], ["Ge", "2b", 0.5, 0, 0.8597]], "relaxed_in": "r²SCAN", "starting_structure": "a calculated one from the Open Quantum Materials Database"}, "values": {"log_moment_slope_with_log_volume": 0.98, "hydrostatic_bulk_modulus_GPa": 91.6}, "ground_state": {"method": "r²SCAN", "program": "dft", "energy_above_hull_meV_per_atom": 34, "magnetic_order": "antiferromagnetic"}, "notes_on_the_results": {"notes": ["With 2% less and more volume (steps of 0.02 in ln V), and the shape and atoms relaxed, in the same magnetic order, the pressure changes by +1.92 and −1.75 GPa, which is a bulk modulus of 91.6 GPa. Each 1% of volume changes a by 0.31%, b by 0.42% and c by 0.27%.", "The integral of the spin density's size, which is 0.38 μB per atom, changes by −1.98% when squeezed and by +1.93% when stretched, so d ln m/d ln V is 0.98.", "Its elastic constants didn't settle whether the structure is mechanically stable, and these results are for it with its symmetry kept."]}, "run_times": {"this_property": ["r²SCAN relaxation in a fixed cell, 6 runs (16 atoms, 270 k-points, spin-polarised): from 62 s (2 steps) to 3.2 min (4 steps) on 16 vCPUs (AMD EPYC), summing to 12 min."]}}